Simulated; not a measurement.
{"formula": "Nb6VAl", "space_group": "Cmmm", "property": "plasma frequency and Fermi velocity", "method": {"name": "r²SCAN", "program": "The DFT code and BoltzTraP2 26.3.1", "known_error": "In our tests on 28 metals, its plasma frequencies missed the measured ones by 13% in the median and were mostly too high, most of all in the magnets Fe and FeSn, at 1.7 and 2.6 times the measured."}, "notes": ["BoltzTraP2 interpolated the bands from 1768 irreducible k-points. The sums over the Fermi surface are at 300 K, without spin–orbit coupling. The plasma frequency is Drude's, unscreened. All electrons are taken to have one mean free path λ, which isn't calculated. Correlations that make electrons heavier are left out.", "These are the figures of the magnetic order that is given, and can change much with that order.", "The remaining notes are on the crystal's structure and ground state.", "r²SCAN can give a metal moments that are too large, or that the real one lacks, and can choose the wrong order."], "structure": {"cell": {"a": 6.617, "b": 9.131, "c": 4.566}, "sites": [["Nb", "4e", 0.25, 0.25, 0], ["Nb", "4h", 0.2309, 0, 0.5], ["Nb", "4j", 0, 0.2584, 0.5], ["V", "2a", 0, 0, 0], ["Al", "2b", 0.5, 0, 0]], "relaxed_in": "r²SCAN", "starting_structure": "a calculated one from the Alexandria database"}, "values": {"plasma_frequency_eV": 4.09, "rms_fermi_velocity_1e5_m_per_s": 3.45, "resistivity_times_mean_free_path_1e-16_ohm_m2": 11.1, "lowest_plasma_frequency_eV": 3.52, "highest_plasma_frequency_eV": 5.02, "resistivity_times_mean_free_path_along_best_axis_1e-16_ohm_m2": 7.23, "resistivity_times_mean_free_path_along_worst_axis_1e-16_ohm_m2": 15.6, "spin_polarisation_of_current_percent": 6}, "ground_state": {"method": "r²SCAN", "program": "dft", "energy_above_hull_meV_per_atom": 68, "magnetic_order": "ferromagnetic"}, "notes_on_the_results": {"notes": ["The plasma frequency is 5.02 eV along a, 3.56 along b and 3.52 along c, with a root mean square of 4.09.", "The resistivity times λ is 7.23 × 10⁻¹⁶ Ω m² along a, 14.5 along b and 15.6 along c, with a harmonic mean of 11.1.", "The mean plasma frequency is 2.98 eV for the majority spin and 2.81 eV for the minority spin, which add in squares. In these sums the two spins have 0.38 and 0.55 states per eV and atom, with root-mean-square velocities of 3.90 and 3.08 × 10⁵ m/s. With one relaxation time, the current's spin polarisation is 6%, in favour of the majority spin."]}, "run_times": {"this_property": ["r²SCAN single point with band energies, 9 runs (8 atoms, 648 k-points, spin-polarised): from 10 s (bands at 96 k-points) to 70 s (bands at 320 k-points) on 16 vCPUs, summing to 4.5 min.", "BoltzTraP2, band interpolation and Boltzmann transport, 4 runs (8 atoms): from 4 s (16 bands, 96 irreducible k-points) to 26 s (17 bands, 1,768 irreducible k-points) on 4 vCPUs (AMD EPYC), summing to 46 s.", "Together these used 75 vCPU-minutes."]}}